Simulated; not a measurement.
{"formula": "BiVO2(SeO3)2", "space_group": "P2_1/c", "property": "an insulator's band gap by Slater's half-occupation idea, a semilocal stand-in for GW", "method": {"name": "the DFT-1/2 method, starting from the crystal as relaxed in r²SCAN", "program": "VASP 6.6.1; Quantum ESPRESSO 7.5 for the free atoms' tabulated potentials", "run_in": "PBEsol-1/2", "in_general": "Ferreira, Marques and Teles's method (2008) adds to PBEsol the change in an atom's potential on losing half an electron, cut off to give the widest gap. It is self-consistent, without spin–orbit coupling. Against Tran and Blaha's measured gaps (2017), ours average 0.3 eV too wide for 32 semiconductors (at worst 1.0), and too narrow for five wide-gap oxides (0.5), seven wide-gap halides (1.0), and copper(I) oxide and halides (0.9). Quantum ESPRESSO's atomic code gives that change in the potential, and VASP the levels. Our own scripts trim the change, add it to the PAW data, choose the shells and radii, and find the band edges."}, "structure": {"cell": {"a": 6.836, "b": 7.13, "c": 27.323, "beta": 90.32}, "sites": [["Bi", "4e", 0.0726, 0.234, 0.2876], ["Bi", "4e", 0.3831, 0.7288, 0.3197], ["V", "4e", 0.3692, 0.0387, 0.5565], ["V", "4e", 0.394, 0.5216, 0.5583], ["Se", "4e", 0.0193, 0.2497, 0.4244], ["Se", "4e", 0.111, 0.2336, 0.1686], ["Se", "4e", 0.2096, 0.7488, 0.9565], ["Se", "4e", 0.4577, 0.7343, 0.1824], ["O", "4e", 0.0111, 0.5911, 0.8015], ["O", "4e", 0.0269, 0.564, 0.3033], ["O", "4e", 0.0424, 0.7373, 0.1352], ["O", "4e", 0.1065, 0.5617, 0.0522], ["O", "4e", 0.1122, 0.5586, 0.5561], ["O", "4e", 0.2006, 0.7443, 0.396], ["O", "4e", 0.3062, 0.2471, 0.0375], ["O", "4e", 0.3081, 0.2213, 0.2077], ["O", "4e", 0.3076, 0.7314, 0.2319], ["O", "4e", 0.3617, 0.5606, 0.4712], ["O", "4e", 0.3642, 0.558, 0.968], ["O", "4e", 0.3721, 0.0622, 0.3055], ["O", "4e", 0.373, 0.0947, 0.803], ["O", "4e", 0.4075, 0.0698, 0.6145], ["O", "4e", 0.4318, 0.0432, 0.1148], ["O", "4e", 0.4374, 0.7515, 0.5585]], "relaxed_in": "r²SCAN", "starting_structure": "a measured one from the Crystallography Open Database"}, "values": {"band_gap_in_PBEsol-1/2_in_eV": null, "excess_of_the_least_direct_gap_over_the_band_gap_in_PBEsol-1/2_in_eV": null}, "notes_on_the_results": {"notes": ["Band gap in PBEsol-1/2, by VASP, on the structure that r²SCAN gave: no value, since correcting O 2p doesn't widen PBEsol's gap of 2.33 eV.", "In plain PBEsol, the valence top's projection on the atoms' orbitals is 74% O p and 12% Bi s.", "The radius was scanned on a coarser k-mesh, where plain PBEsol gives a gap of 2.33 eV. With O 2p's potential cut off at 0.48, 0.57 and 0.66 Å, the gap is 2.30, 2.27 and 2.25 eV, so it was left out.", "Band gap in r²SCAN itself, by our DFT code in the ground state: 2.53 eV, indirect, from a point near k = (0.5, 0.46, −0.1) to Γ. Here k is in the reciprocal axes of the conventional cell."]}, "run_times": {"this_calculation": ["VASP, PBEsol-1/2 ground state and band-edge search, with the coarser runs that choose the correction (96 atoms, 12 k-points): 6.2 h on 60 vCPUs (AMD EPYC)."]}}